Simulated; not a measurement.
{"formula": "YBC", "space_group": "C2/m", "property": "plasma frequency and Fermi velocity", "method": {"name": "r²SCAN", "program": "The DFT code and BoltzTraP2 26.3.1", "known_error": "In our tests on 28 metals, its plasma frequencies missed the measured ones by 13% in the median and were mostly too high, most of all in the magnets Fe and FeSn, at 1.7 and 2.6 times the measured."}, "notes": ["BoltzTraP2 interpolated the bands from 1782 irreducible k-points. The sums over the Fermi surface are at 300 K, without spin–orbit coupling. The plasma frequency is Drude's, unscreened. All electrons are taken to have one mean free path λ, which isn't calculated. Correlations that make electrons heavier are left out."], "structure": {"cell": {"a": 12.998, "b": 3.611, "c": 3.622, "beta": 96.07}, "sites": [["Y", "4i", 0.1511, 0, 0.2037], ["B", "4i", 0.4464, 0, 0.3687], ["C", "4i", 0.3363, 0, 0.2882]], "relaxed_in": "r²SCAN", "starting_structure": "a calculated one from the Alexandria database"}, "values": {"plasma_frequency_eV": 4.06, "rms_fermi_velocity_1e5_m_per_s": 6.54, "resistivity_times_mean_free_path_1e-16_ohm_m2": 20.3, "lowest_plasma_frequency_eV": 3.33, "highest_plasma_frequency_eV": 5.13, "resistivity_times_mean_free_path_along_best_axis_1e-16_ohm_m2": 14.0, "resistivity_times_mean_free_path_along_worst_axis_1e-16_ohm_m2": 26.1}, "ground_state": {"method": "r²SCAN", "program": "dft", "energy_above_hull_meV_per_atom": 26, "magnetic_order": "none"}, "notes_on_the_results": {"notes": ["The plasma frequency is 5.13 eV at 6° from the normal to the bc plane, 3.48 at 6° from c and 3.33 along b, with a root mean square of 4.06. On their own k-mesh, these sums have 0.21 states per eV and atom at the Fermi level.", "The resistivity times λ is 14.0 × 10⁻¹⁶ Ω m² at 8° from the normal to the bc plane and 26.1 across that direction, with a harmonic mean of 20.3."]}, "run_times": {"this_property": ["r²SCAN single point with band energies (6 atoms, 540 k-points, bands at 262 k-points): 13 s on 4 vCPUs (AMD EPYC).", "r²SCAN single point with band energies, 4 runs (6 atoms, 540 k-points): from 6 s (bands at 320 k-points) to 13 s (bands at 1,782 k-points) on 16 vCPUs (AMD EPYC), summing to 33 s.", "BoltzTraP2, band interpolation and Boltzmann transport, 3 runs (6 atoms, 3 bands): from 7 s (262 irreducible k-points) to 19 s (1,782 irreducible k-points) on 4 vCPUs (AMD EPYC), summing to 34 s.", "Together these used 12 vCPU-minutes."]}}